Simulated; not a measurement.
{"formula": "UFeH6", "space_group": "C2/m", "property": "effective masses", "method": {"name": "r²SCAN without spin–orbit coupling or phonons, as the bare bands' conductivity masses, averaged over each edge's carriers at 300 K", "program": "The DFT code and BoltzTraP2 26.3.1"}, "notes": ["A carrier's mass is the harmonic mean over directions.", "The distance to the next band is the least at one k-point, among the states within 0.1 eV of the edge.", "A density-of-states mass is that of one band with both spins which would hold as many carriers.", "The moments are held in their order, which a real crystal may have lost at 300 K. Another order, even of nearly the same energy, can halve or double a heavy mass.", "In reality an actinide's 5f bands are much changed by spin–orbit coupling and by correlation, which are left out, so the figures for any edge that is made of them are only a rough guide.", "Coordinates of k are in the reciprocal axes of the conventional cell.", "The remaining notes are on the crystal's structure and ground state.", "A partly filled 5f shell has several states in r²SCAN, and a calculation can end in one that is up to 0.1 eV per atom above the lowest, with another gap and another ranking of the magnetic orders. An order of the 5f electrons can distort a crystal far more here than it really does: in our tests it strained a cubic one by 3.5%.", "The ground state's moments on uranium are the spins alone, without the orbital moments that spin–orbit coupling brings. The real moments on uranium, and their order, may be quite different, or they may vanish.", "r²SCAN puts the filled 5f levels of uranium too high and the empty ones too low, so the real gap may be much wider than r²SCAN's.", "r²SCAN can choose the wrong magnetic order, or give one to a crystal that really has none."], "caution": "Some of these results are doubtful; see the notes after them.", "values": {"electron_mass_mₑ": 4.3, "electron_masses_by_direction_mₑ": {"along [10−1]": 2.0, "along b": 9.8, "at 2° from [101]": 11}, "electron_density_of_states_mass_mₑ": 8.0, "effective_density_of_conduction_states_at_300_K_per_cm3": 5.7e+20, "conduction_bottom_at": "zone-boundary point k = (1, 0, 0)", "distance_to_the_next_conduction_band_of_its_spin_eV": 0.1, "distance_to_the_conduction_bottom_of_the_other_spin_eV": 0.83, "hole_mass_mₑ": 6.3, "hole_masses_by_direction_mₑ": {"along b": 4.1, "at 2° from [101]": 4.7, "at 4° from [10−1]": 49}, "hole_density_of_states_mass_mₑ": 8.5, "effective_density_of_valence_states_at_300_K_per_cm3": 6.2e+20, "valence_top_at": "zone-boundary point k = (0.5, 0.5, −0.5)", "distance_to_the_next_valence_band_of_its_spin_eV": 0.04, "distance_to_the_valence_top_of_the_other_spin_eV": 0.85}, "structure": {"cell": {"a": 7.409, "b": 4.332, "c": 7.601, "beta": 107.22}, "sites": [["U", "4i", 0.2291, 0, 0.749], ["Fe", "2a", 0, 0, 0], ["Fe", "2d", 0, 0.5, 0.5], ["H", "4i", 0.2203, 0, 0.0741], ["H", "4i", 0.3062, 0, 0.3495], ["H", "8j", 0.0174, 0.2604, 0.8664], ["H", "8j", 0.0759, 0.2357, 0.4031]], "relaxed_in": "r²SCAN", "starting_structure": "a calculated one from the Alexandria database"}, "ground_state": {"method": "r²SCAN", "program": "dft", "energy_above_hull_meV_per_atom": 0, "magnetic_order": "ferromagnetic", "kind_of_order_is_decided_in_this_method": false}, "notes_on_the_results": {"notes": ["The conduction band comes within 0.02 eV of its bottom at the zone-boundary point k = (0.5, 0.5, −0.5) too.", "The gap of these bands, 0.38 eV, is well under HSE06's, 2.39, so their edges may be other states than the real ones, or have other shapes.", "The remaining notes are on the crystal's structure and ground state.", "The crystal's relaxation began in space group R-3m with 8 atoms in the primitive cell, and didn't keep that symmetry.", "The magnetic order is undecided, since an order that lay near or below parallel spins in rougher runs has no final run on this structure."], "on_the_method": {"known_error": "We have no test on magnets or on bands as narrow as its electrons' and holes', whose masses depend strongly on the functional, and whose real carriers often hop as small polarons."}}, "run_times": {"this_property": ["r²SCAN single point with band energies, 6 runs (16 atoms, 375 k-points, spin-polarised): from 15 s (bands at 1 k-point) to 33 s (bands at 320 k-points) on 16 vCPUs (Intel Xeon), summing to 2.3 min.", "BoltzTraP2, band interpolation and Boltzmann transport (16 atoms, 8 bands, 459 irreducible k-points): 13 s on 4 vCPUs (Intel Xeon).", "Together these used 38 vCPU-minutes."]}}